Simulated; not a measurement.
{"formula": "Y4NiGa", "space_group": "P2_1/m", "property": "magnetic ground state among collinear orders", "method": {"name": "r²SCAN", "program": "dft", "known_error": "On metals with no moment on V to Ni or in an f shell in our tests, it told rightly whether a magnet has a net moment or is an antiferromagnet in 4 of 7, gave moments to 7 of 18 that have no magnetic order, and made weak magnets' moments several times too large. Its competing phases and elements may have used any of our builds. Put on one zero, their energies agreed within 0.13 meV per atom in nine of ten, but about one magnetic run in fifty ended in another state."}, "notes": ["The moments are spins alone, and a site's is that within a sphere whose radius is about 0.4 of its atom's shortest bond.", "A label such as Y1 counts that element's sites, in the structure's order."], "caution": "Some of these results are doubtful; see the notes after them.", "values": {"magnetic_order": "antiferromagnetic", "kind_of_order_is_decided_in_this_method": true, "net_moment_μB_per_formula_unit": 0.0, "site_moments_μB": {"Y1": [0.07, -0.07], "Y2": [0.09, -0.09]}, "list_of_orders": [{"order": "the ground state's order", "energy_meV_per_magnetic_atom": -12.4}, {"order": "parallel spins", "energy_meV_per_magnetic_atom": 0}, {"order": "no moments", "energy_meV_per_magnetic_atom": 36}]}, "structure": {"cell": {"a": 6.176, "b": 6.823, "c": 7.847, "beta": 108.18}, "sites": [["Y", "2e", 0.0507, 0.25, 0.3945], ["Y", "2e", 0.0836, 0.25, 0.8896], ["Y", "4f", 0.4972, 0.0014, 0.2776], ["Ni", "2e", 0.7453, 0.25, 0.5667], ["Ga", "2e", 0.6912, 0.25, 0.0435]], "relaxed_in": "r²SCAN", "starting_structure": "a calculated one from the Alexandria database"}, "ground_state": {"method": "r²SCAN", "program": "dft", "energy_above_hull_meV_per_atom": 71}, "notes_on_the_results": {"notes": ["By their coarse meshes of k-points, the list's energies can be several meV off.", "Spins are parallel out to 3.83 Å, and opposed in all of the Y1–Y1 pairs at 3.93 Å and in 2/3 of the Y1–Y2 pairs at 4.02 Å. The spins form alternating (010) layers, 3.4 Å apart. Only some starts reach its moments, and DFT often gives such a metal moments that the real one lacks, so this one's may not be real.", "This is the lowest state found from eight collinear starts. The list's distances and energies, per magnetic atom, are from rougher runs with fewer k-points, on the structure relaxed from parallel spins. With the two compared states relaxed and with the full k-points, this state lies 15.2 meV per magnetic atom below parallel spins. Most of the moment lies outside the spheres of the atoms that count as magnetic, so these energies aren't couplings between those atoms' spins. The atoms that count as magnetic here are half of the Y."]}}